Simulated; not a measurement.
{"formula": "Li7IrO6", "space_group": "R3", "property": "a calculation that gave no result", "of": {"calculation": "magnetocrystalline anisotropy", "settings": {"functional": "r2SCAN", "self-consistent": false}}, "method": {"name": "magnetocrystalline anisotropy, for the crystal as relaxed in r²SCAN", "program": "dft"}, "notes": ["The remaining notes are on the crystal's structure and ground state.", "The magnetic orders were compared without spin–orbit coupling, which is strong on Ir, and can change which is lowest.", "r²SCAN can choose the wrong magnetic order, or give one to a crystal that really has none."], "caution": "The crystal's structure or ground state is in some doubt; see the notes after the results.", "structure": {"cell": {"a": 5.52, "c": 14.197}, "sites": [["Li", "3a", 0, 0, 0], ["Li", "9b", 0.0102, 0.6229, 0.4564], ["Li", "9b", 0.0116, 0.2848, 0.5682], ["Ir", "3a", 0, 0, 0.3461], ["O", "9b", 0.0461, 0.3743, 0.0944], ["O", "9b", 0.0528, 0.7007, 0.9317]], "relaxed_in": "r²SCAN", "starting_structure": "a calculated one from the Open Quantum Materials Database"}, "ground_state": {"method": "r²SCAN", "program": "dft", "energy_above_hull_meV_per_atom": 34, "magnetic_order": "antiferromagnetic"}, "notes_on_the_results": {"notes": ["The anisotropy is not settled, since second variation couldn't be solved, and self-consistent runs alone aren't made for an order of so low a symmetry. The finest k-mesh has 64 points, with a smearing of 0.05 eV.", "The remaining notes are on the crystal's structure and ground state.", "In its magnetic order, a distortion strains the crystal by up to 1.8% and shifts atoms by up to 0.07 Å, which is averaged out in the structure that is given.", "Without a U, the gap in r²SCAN of a compound with moments on an open d shell can be several times too narrow.", "By the formula's charges, its Ir has four 5d electrons, and in an octahedron spin–orbit coupling usually leaves such an ion with no moment (J = 0). So the real crystal may well have no moments on Ir, and no order of them. In our tests K₂OsBr₆ and Ba₂YIrO₆ kept their moments even with the coupling, though both are really non-magnetic (Warzanowski et al., doi:10.1103/PhysRevB.108.125120, 2023; and Hammerath et al., arXiv:1707.06027, 2017)."]}, "run_times": {"this_calculation": ["r²SCAN single point with force-theorem magnetic anisotropy, stopped by an error (28 atoms, 64 k-points, spin-polarised): 2.5 min on 16 vCPUs (Intel Xeon).", "r²SCAN single point (28 atoms, 64 k-points, spin-polarised): 44 s on 16 vCPUs (Intel Xeon).", "pymatgen, Ewald sums of magnetic dipoles: 2 s on 4 vCPUs (AMD EPYC).", "Together these used 52 vCPU-minutes."]}}